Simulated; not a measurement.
{"formula": "HfBr3", "space_group": "P6_3/mcm", "property": "band gap", "method": {"name": "HSE06, without phonons or spin–orbit coupling, but for the values that name the coupling", "program": "dft", "known_error": "In our tests HSE06 closed several narrow gaps, of up to 0.3 eV, and an optical one of 0.75 eV. A zero can also be false where the real crystal has a lower symmetry."}, "notes": ["The calculation keeps the crystal's symmetry, so it could miss a gap that needs orbitals or charges to order, or atoms to pair."], "caution": "The crystal's structure or ground state is in some doubt; see the notes after the results.", "structure": {"cell": {"a": 6.729, "c": 6.089}, "sites": [["Hf", "2b", 0, 0, 0], ["Br", "6g", 0.3258, 0, 0.25]], "relaxed_in": "r²SCAN+rVV10", "starting_structure": "a calculated one from the Alexandria database"}, "values": {"band_gap_eV": 0.0, "band_gap_with_spin_orbit_eV": 0.0}, "ground_state": {"method": "r²SCAN+rVV10", "program": "dft", "energy_above_hull_meV_per_atom": 8, "band_gap_eV": 0.0, "band_gap_with_spin_orbit_eV": 0.0, "magnetic_order": "none"}, "notes_on_the_results": {"notes": ["The valence and conduction bands overlap, by at least 0.14 eV.", "When HSE06 is made self-consistent with spin–orbit coupling, any gap is still under 0.05 eV.", "The remaining notes are on the crystal's structure and ground state.", "Learned potentials relaxed some other structures of this formula and put them higher, and DFT didn't calculate them, so one may still be lower."]}, "run_times": {"this_property": ["HSE06 single point with band energies (8 atoms, 80 k-points, bands at 5 k-points): 49 s on 16 vCPUs (Intel Xeon).", "HSE06+SOC single point with band energies (8 atoms, 80 k-points, bands at 2 k-points): 3.9 min on 32 vCPUs (Intel Xeon).", "Together these used 2.3 vCPU-hours."]}}